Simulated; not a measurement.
{"formula": "InNF", "space_group": "C2/m", "property": "electronic permittivity and Born charges", "method": {"name": "HSE06 perturbation theory, with the ions held, on the structure from r²SCAN+rVV10", "program": "dft", "known_error": "In our tests of HSE06 on 19 crystals without moments, the electronic permittivity was typically 2% from the measured one, and at worst 35% too low."}, "notes": ["The indices and the reflectance, at normal incidence, hold well below the gap and above the vibrations, and the polarisability is by Clausius and Mossotti's relation. A single permittivity is a mean over directions, and the single index and the reflectance follow from the mean electronic permittivity. The principal indices are listed lowest first, and the birefringence is their spread.", "Tensors have x along a and y in the plane of a and b, and a Born tensor is that of the atom at its site's listed position, with a row for each direction of the field.", "The remaining notes are on the crystal's structure and ground state.", "The gap in r²SCAN+rVV10 is typically 20 to 30% too narrow, by our tests."], "caution": "Some of these results are doubtful; see the notes after them.", "structure": {"cell": {"a": 5.282, "b": 4.841, "c": 9.997, "beta": 102.45}, "sites": [["In", "4i", 0.1299, 0, 0.3362], ["N", "4g", 0, 0.3869, 0], ["F", "4i", 0.2563, 0, 0.5692]], "relaxed_in": "r²SCAN+rVV10", "starting_structure": "a calculated one from the Alexandria database"}, "values": {"electronic_permittivity": 3.84, "refractive_index": 1.96, "principal_refractive_indices": [1.679, 2.084, 2.086], "birefringence": 0.408, "reflectance_below_the_gap": 0.105, "electronic_polarisability_Å3_per_formula_unit": 7.24, "electronic_permittivity_tensor": [[4.34, 0, 0], [0, 4.35, 0], [0, 0, 2.82]], "born_charges_e": [{"site": "In", "mean": 1.7, "tensor": [[1.67, 0, -0.2], [0, 1.87, 0], [-0.14, 0, 1.55]]}, {"site": "N", "mean": -0.03, "tensor": [[-0.01, 0, 0], [0, -0.01, 0], [0, 0, -0.07]]}, {"site": "F", "mean": -1.67, "tensor": [[-1.65, 0, 0.19], [0, -1.87, 0], [0.14, 0, -1.48]]}]}, "ground_state": {"method": "r²SCAN+rVV10", "program": "dft", "energy_above_hull_meV_per_atom": 143, "magnetic_order": "none"}, "notes_on_the_results": {"notes": ["Those differ slightly, which adds to the error of any difference between the runs, and can by itself fail a check.", "The field's first k-mesh was too coarse, so HSE06's response is from a finer one.", "Light that passes straight through the layers has indices of 2.084 and 2.086, which differ by 0.003.", "The structure's stability wasn't tested in HSE06. In r²SCAN+rVV10 a vibration at Γ is imaginary, at 37i cm⁻¹."]}, "run_times": {"this_property": ["HSE06 single point (6 atoms, 48 k-points): 6 s on 16 vCPUs (Intel Xeon).", "HSE06 DFPT permittivity and Born charges with their ground state (6 atoms, 48 k-points): 21 min on 16 vCPUs (Intel Xeon).", "r²SCAN DFPT permittivity and Born charges with their ground state (6 atoms, 48 k-points): 76 s on 4 vCPUs (Intel Xeon).", "r²SCAN DFPT permittivity and Born charges with their ground state (6 atoms, 120 k-points, further k-points of its own for the field's response): 12 s on 16 vCPUs (AMD EPYC).", "HSE06 DFPT permittivity and Born charges with their ground state (6 atoms, 147 k-points, further k-points of its own for the field's response): 87 s on 32 vCPUs (Intel Xeon).", "Together these used 6.5 vCPU-hours."]}}